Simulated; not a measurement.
{"material": "amorphous SiZnO₃ on 4H-SiC", "family": "amorphous insulators on GaN and silicon carbide", "design": {"channel": "4H-SiC", "host": "Si", "guest": "Zn", "share": 0.5, "nitrogen": 0}, "what": "band alignment of amorphous SiZnO₃ on 4H-SiC(0001)", "method": "The line-up is the mean of 10 stacks in r²SCAN, and the insulator's edges are the median of 6 vibrating cells in dielectric-dependent PBE0. All were quenched with the learned potential PET-MAD. The channel's edges are HSE06's, with spin–orbit coupling. The code is our DFT code, but for the channel's lattice and spin–orbit shift and the permittivity, which are VASP's. The interfaces are abrupt, with no interlayer. A stack has a gap if r²SCAN gives it over 0.3 eV at its one k-point. The others are averaged in, and the barriers are unsound if they are the majority. The optical permittivity is from r²SCAN in VASP.", "check_against_measurements": {"summary": "Barriers for holes were compared with 18 photoemission values from three groups, mostly of simple oxides on GaN. A change of insulator within one group's values was 0.63 eV off, against 1.03 eV for predicting no change, but among the metal oxides alone it was hardly better than predicting no change. Barriers for electrons failed the same check (1.6 eV off, no better than no change), and oxynitrides, the interface's own dipole and the other properties are unchecked.", "properties": {"barrier for holes": {"bar": "missed, with an error in a change of 0.63 eV, where 0.5 was allowed and predicting no change gives 1.03", "least_change_taken_as_resolved": "0.65 eV"}}, "failed": {"barrier for electrons": "an error in a change of 1.63 eV, against a bar of 0.50 and 1.60 for predicting no change"}}, "known_limit": "Against 12 measured cases on GaN and SiC, ten of this method's conduction edges were within about 0.8 eV, as often high as low. MgO's was about 3 eV too low, and that of an oxide of Al and Ti 1.5 eV too high. So a change in the barrier for electrons between insulators was no better than predicting none.", "caveats": ["By our own rule, a cell is partly crystallised if its cations' strongest Bragg peak is over half a perfect crystal's. Glassy ones have 0.15 to 0.4 of it, and some lie between.", "The hybrid's gaps of these glasses can miss those of real films by about 2 eV either way. Silica's is 9.9 eV against a measured 8.9 (Afanas'ev and Stesmans, 2000), and MgO's barriers on GaN are 2.3 eV for holes and 0.1 for electrons, against a measured 1.2 and 2.8 (Supardan and colleagues, 2019)."], "against_photoemission": "This very pair wasn't compared. In the check's SiO₂ on 4H-SiC, the insulator's conduction edge over the channel's valence edge is 0.13 eV above one group's measured value, and the barrier for holes is 0.88 eV above one group's measured value. This design may miss by another amount.", "percent_of_stacks_with_a_gap": 100.0, "channel_gap_ev": 3.137, "values": {"electron_barrier_ev": 0.456, "hole_barrier_ev": 2.812, "insulator_gap_ev": 6.405, "density_g_cm3": 3.373, "optical_permittivity": 2.612}, "standard_errors_of_sampling": {"electron_barrier_ev": 0.132, "hole_barrier_ev": 0.132, "insulator_gap_ev": 0.077, "density_g_cm3": 0.038, "optical_permittivity": 0.027}, "partly_crystallised_but_counted_with_the_rest": {"stacks": "0 of 10", "cells_of_the_glass": "0 of 6"}, "definitions": "The barrier for holes is the channel's valence edge less the insulator's, and that for electrons is the insulator's conduction edge less the channel's. By our own rule, the glass's valence edge passes over one filled level for every 20 anions, which in oxides usually puts it 0.2 to 0.7 eV under the highest, and with nitrogen can put it further. Its conduction edge passes over up to as many empty levels that are spread over fewer than ten atoms.", "run_times": ["r²SCAN and HSE06 on the channel's crystal in our DFT code (8 atoms): 8 s on 16 vCPUs (Intel Xeon).", "melt, quench and vibrations of the glass with PET-MAD, 6 runs (125 atoms): 3,108 to 3,259 s each on 4 vCPUs (AMD EPYC).", "r²SCAN relaxation of the glass in our DFT code, 6 runs (125 atoms): 172 to 608 s each on 16 vCPUs (AMD EPYC, Intel Xeon).", "levels of the glass in our DFT code, once with HSE06 and twice with dielectric-dependent PBE0, 6 runs (125 atoms): 510 to 662 s each on 16 vCPUs (AMD EPYC, Intel Xeon).", "melt and quench of the insulator on the channel with PET-MAD, 10 runs (295 atoms): 763 to 2,133 s each on 16 vCPUs (AMD EPYC, Intel Xeon).", "r²SCAN relaxation of the stack in our DFT code, 10 runs (391 atoms): 216 to 434 s each on 16 vCPUs (Intel Xeon)."]}